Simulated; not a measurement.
{"title": "On α-cristobalite SiO₂(101) with 4.9 F per nm², Si(CH₃)₄ hands one CH₃ to one Si atom, and leaves with one of the surface's halogen atoms", "sort": "barrier of a ligand exchange", "process": "A model of a step in thermal atomic layer etching. Materials and reagents are varied systematically, so this pair needn't be a known or workable etch.", "equation": "F* + Si(CH₃)₄ → CH₃* + SiF(CH₃)₃", "notation": "A star marks what is bound to the surface. Each gas is the one written molecule, though some would condense or form dimers, as those of Al and Ga do strongly.", "surface": "α-cristobalite SiO₂(101) with 4.9 F per nm². The reacting atom is one of the top Si atoms, chosen for its bonds to F. It starts with 3 O and 1 F as neighbours, of which 1 F is terminal. Only paths that hand the ligand to that atom were searched.", "series": [{"series": "On fluorides and fluorinated surfaces, Si(CH₃)₄ hands one CH₃ to a metal atom, and leaves with one of the surface's halogen atoms", "what_changes": "the surface", "here": "α-cristobalite SiO₂(101) with 4.9 F per nm²"}, {"series": "On α-cristobalite SiO₂(101) with 4.9 F per nm², a reagent hands one CH₃ to one Si atom, and leaves with one of the surface's halogen atoms", "what_changes": "the reagent", "here": "Si(CH₃)₄"}, {"series": "On α-cristobalite SiO₂(101) with 4.9 F per nm², Si(CH₃)₃L hands one L to one Si atom, and leaves with one of the surface's halogen atoms", "what_changes": "the ligand L", "here": "CH₃"}, {"series": "On α-cristobalite SiO₂(101) with 4.9 F per nm², SiL₄ hands one L to one Si atom, and leaves with one of the surface's halogen atoms", "what_changes": "the ligand L", "here": "CH₃"}], "method": {"slab": "The slab was cut from the bulk crystal, with two sheets of tetrahedra. Its lowest layers are held at the bulk's places, and their cut bonds are capped with H. Its top was annealed with the learned potential PET-MAD-S 1.6, and r²SCAN+rVV10 then chose among several forms. For this record DFT relaxed all but the 40 held atoms of the slab's 104 (Si₃₂H₈O₅₆F₈), in a periodic cell of 12.86 by 12.86 Å at 99° (1.63 nm²) that is 25 Å high.", "dft": "Plane-wave PAW DFT, with a cutoff of 570 eV (around which the plane waves fade out), the Γ point alone, Gaussian smearing of 0.02 eV and a dipole correction. Each gas is one molecule in a box, at the same cutoff. Structures were converged on r²SCAN+rVV10's own forces, to 0.03 eV/Å unless a doubt says otherwise, by our optimiser, in which a learned potential only chooses the next point. Each energy is then a single point with a search for lower electronic states, magnetic ones included. The values in HSE06-D3(BJ), rev-vdW-DF2, RPBE and ωB97M-V are such single points on r²SCAN+rVV10's structures, and not those methods' own minima or saddles. RPBE has no dispersion term, so can put a state that dispersion binds, as it does a large adsorbed molecule, far too high. The values on a finer k-mesh are single points on the same structures.", "search": "Paths were searched with the potential PET-MAD (PET-MAD-S 1.6, learned from r²SCAN without spin), with D3(BJ) added. From 4 choices of reacting atoms it relaxed 224 poses with the bonds half made, tried to climb from 32 of them to saddles, and drove the bonds from 20 other starts, and found 36 paths, repeats included. 6 of the lowest paths were then tried in DFT. The record gives one that runs downhill from the gas if there is one, and otherwise the lowest, preferring those without side reactions. Each saddle has a negative curvature in DFT, and was followed down on both sides. A lower path, or another reaction altogether, may exist. Any barrier between the gas and the path's start wasn't searched for in DFT. Where a path's products lie above its saddle, it was ranked mostly by their energy in the potential. The potential also searched for deeper bound states, from about 30 starts in which the ligand had already passed. By the potential, none was deep enough for its rise to the products to exceed the path's largest.", "clusters": "A value “on a cluster” is the slab's in ωB97M-V, plus the named method's less ωB97M-V's on C4H15FO3Si2, which is cut from each structure around the reacting atoms, with H on its 3 cut bonds. A gas is its own cluster. Those runs are the DFT code's, all-electron and scalar-relativistic, with the functionals in x2c-TZVPPall with added diffuse functions, and with no counterpoise correction. CCSD(T) is on restricted Hartree–Fock orbitals, with a frozen core and frozen natural orbitals, in x2c-TZVPPall, and MP2 adds the step to x2c-QZVPPall with diffuse functions, without extrapolating. Whatever the cluster leaves out, such as most of a molecule's binding by dispersion, stays the hybrid's. As a test of the cut, the change from r²SCAN+rVV10 to ωB97M-V in the barrier differs by 0.04 eV between cluster and slab, or 2% of that value.", "zero_point_terms": "They are harmonic, from the vibrations of 13 atoms at and around the reacting bonds, with all the others held. None is given for a value whose free molecule isn't wholly among those atoms.", "warnings": "The optimiser's points go through the program's interface for dynamics, which can warn of a trajectory's energy whenever the search jumps to an unrelated structure. A real change of electronic state at a given structure shows against its single point, and is then listed as a doubt."}, "known_errors": ["This sort missed our check against the temperatures at which chlorosilanes begin to exchange Cl for F on fluoride powders, which tests only an order. Over 14 cases, the path's highest point over the free reagent in r²SCAN+rVV10 put 16 of 22 like pairs (73%) in the measured order, where the mark was 75% and chance gives 50%. No other reagent or sort of surface was tested. Si(CH₃)₄, which doesn't react, lay above SiCl₄ on 5 of the 5 fluorides that have both values, where the mark was 5 of 6. No single step's measured barrier was found.", "A search with twice the effort and another seed led DFT to a highest saddle or a product over 0.1 eV lower in 8 of 28 repeated cases (by up to 1.19 eV), and to another sort of outcome in 3. On bare oxides alone, it found a lower one in 4 of 7. A finer k-mesh changed 14 cases' energies by 0.003 eV on average (0.4% of their mean size), and by at most 0.01.", "Molecules and crystals passed our check of the changes between like cases, against measured or tabulated enthalpies, which include the vibrations that these energies lack. r²SCAN+rVV10's mean errors, with their shares of the enthalpies' mean size, were 0.17 eV (5%) for 19 sublimations of halides, 0.10 eV (9%) for 13 gaseous dimers and adducts, 0.31 eV (33%) for 9 gas reactions that each exchange two to four F for Cl (half of it from InF₃ alone) and 0.33 eV (35%) for 4 reactions that form gaseous acetylacetonates. In the first two groups its values mostly lie above the enthalpies. On r²SCAN+rVV10's structures the four shares were 4, 8, 50 and 52% in HSE06-D3(BJ); 11, 10, 39 and 46% in rev-vdW-DF2; 43, 42, 41 and 53% in RPBE; 4, 5, 35 and 24% in ωB97M-V.", "Energies are electronic ones, extrapolated to no smearing, with no zero-point, thermal or entropy terms and no spin–orbit coupling. They hold for this slab and coverage, and the slab's size wasn't varied for this case."], "reacting_bonds": {"site_and_mechanism": "Si goes to a terminal F of the same Si atom", "bonds_to_form": ["C106–Si82", "Si105–F102"], "bonds_to_break": ["Si105–C106"], "bonds_free_to_break_or_stay": ["F102–Si82"]}, "outcome": "One saddle was found on the path.", "values": [{"quantity": "barrier", "definition": "The energy of the saddle less that of the adsorbed complex. The path itself starts 0.12 eV above the latter, and no barrier between those two was calculated.", "eV": {"r²SCAN+rVV10": 2.52, "CCSD(T) on a cluster": 2.76, "HSE06-D3(BJ)": 2.58, "rev-vdW-DF2": 2.45, "RPBE": 2.92, "ωB97M-V": 2.51, "r²SCAN+rVV10 on a finer k-mesh": 2.52}, "agreement": "The slab's 4 methods with dispersion span 0.13 eV, or 5% of r²SCAN+rVV10's value.", "zero_point_term_to_add_eV": {"r²SCAN+rVV10": -0.02}}, {"quantity": "saddle's energy from the gas", "definition": "The energy of the saddle less that of the reactants apart. It's negative where the saddle lies below the gas's level.", "eV": {"r²SCAN+rVV10": 2.17, "CCSD(T) on a cluster": 2.4, "HSE06-D3(BJ)": 2.19, "rev-vdW-DF2": 2.16, "RPBE": 3.16, "ωB97M-V": 2.14, "r²SCAN+rVV10 on a finer k-mesh": 2.17}, "agreement": "The slab's 4 methods with dispersion agree on the sign, and span 0.05 eV, or 2% of r²SCAN+rVV10's value. RPBE, without dispersion, has the same sign as r²SCAN+rVV10."}, {"quantity": "reverse barrier", "definition": "The energy of the saddle less that of the path's end.", "eV": {"r²SCAN+rVV10": 2.8, "CCSD(T) on a cluster": 3.0, "HSE06-D3(BJ)": 2.87, "rev-vdW-DF2": 2.77, "RPBE": 3.18, "ωB97M-V": 2.81, "r²SCAN+rVV10 on a finer k-mesh": 2.8}, "agreement": "The slab's 4 methods with dispersion span 0.10 eV, or 4% of r²SCAN+rVV10's value.", "zero_point_term_to_add_eV": {"r²SCAN+rVV10": -0.02}}, {"quantity": "largest rise", "definition": "Each method's own largest rise from one state to a later one, between the reactants and the products, among the states that it calculated. In r²SCAN+rVV10 it's from the adsorbed complex to the saddle.", "eV": {"r²SCAN+rVV10": 2.52, "CCSD(T) on a cluster": 2.76, "HSE06-D3(BJ)": 2.58, "rev-vdW-DF2": 2.45, "RPBE": 3.16, "ωB97M-V": 2.51, "r²SCAN+rVV10 on a finer k-mesh": 2.52}, "agreement": "The slab's 4 methods with dispersion span 0.13 eV, or 5% of r²SCAN+rVV10's value.", "zero_point_term_to_add_eV": {"r²SCAN+rVV10": -0.02}}, {"quantity": "adsorption energy", "definition": "The energy of the adsorbed complex less that of the reactants apart. It's negative where the gas binds, before it reacts. Only places near the reacting sites were searched.", "eV": {"r²SCAN+rVV10": -0.35, "CCSD(T) on a cluster": -0.36, "HSE06-D3(BJ)": -0.4, "rev-vdW-DF2": -0.29, "RPBE": 0.23, "ωB97M-V": -0.37, "r²SCAN+rVV10 on a finer k-mesh": -0.35}, "agreement": "The slab's 4 methods with dispersion agree on the sign, and span 0.11 eV, or 31% of r²SCAN+rVV10's value. RPBE, without dispersion, has the opposite sign to r²SCAN+rVV10."}, {"quantity": "reaction energy", "definition": "The energy of the products apart less that of the reactants apart. It's negative where the step releases energy. The surface after was relaxed from this path's end, and may not be in its lowest form.", "eV": {"r²SCAN+rVV10": -0.27, "CCSD(T) on a cluster": -0.23, "HSE06-D3(BJ)": -0.28, "rev-vdW-DF2": -0.3, "RPBE": -0.23, "ωB97M-V": -0.3, "r²SCAN+rVV10 on a finer k-mesh": -0.27}, "agreement": "The slab's 4 methods with dispersion agree on the sign, and span 0.03 eV, or 11% of r²SCAN+rVV10's value. RPBE, without dispersion, has the same sign as r²SCAN+rVV10."}, {"quantity": "reaction energy before anything leaves", "definition": "The energy of the path's end less that of the reactants apart.", "eV": {"r²SCAN+rVV10": -0.63, "CCSD(T) on a cluster": -0.6, "HSE06-D3(BJ)": -0.68, "rev-vdW-DF2": -0.61, "RPBE": -0.02, "ωB97M-V": -0.67, "r²SCAN+rVV10 on a finer k-mesh": -0.63}, "agreement": "The slab's 4 methods with dispersion agree on the sign, and span 0.07 eV, or 11% of r²SCAN+rVV10's value."}, {"quantity": "desorption energy of what leaves", "definition": "The energy of the products apart less that of the path's end. It includes the surface's relaxation afterwards, and no barrier to it was searched for.", "eV": {"r²SCAN+rVV10": 0.37, "CCSD(T) on a cluster": 0.37, "HSE06-D3(BJ)": 0.4, "rev-vdW-DF2": 0.31, "RPBE": -0.21, "ωB97M-V": 0.38, "r²SCAN+rVV10 on a finer k-mesh": 0.37}, "agreement": "The slab's 4 methods with dispersion agree on the sign, and span 0.09 eV, or 24% of r²SCAN+rVV10's value. RPBE, without dispersion, has the opposite sign to r²SCAN+rVV10."}], "rate_constants": {"about": "log₁₀ of rates in s⁻¹ over one saddle at one site, by harmonic transition-state theory. Each takes its method's energies, and r²SCAN+rVV10's quantum vibrations of the atoms that the zero-point terms cover, with those under 50 cm⁻¹ raised to that. The spread is that of the methods with dispersion. It isn't the whole error, since tunnelling, other paths, anharmonic motion and the other atoms' entropy are left out. None is given where a barrier is too low for the theory, or from a molecule that the method binds by under 3kT. They haven't been checked against measurements, and aren't rates of growth or etching.", "tables": [{"of": "From the adsorbed complex over the saddle. The molecule can desorb instead, so this doesn't rank gases by how readily they react.", "rates": [{"celsius": 150, "log10_per_second": {"r²SCAN+rVV10": -17.9, "CCSD(T) on a cluster": -20.7, "HSE06-D3(BJ)": -18.6, "rev-vdW-DF2": -17.0, "RPBE": null, "ωB97M-V": -17.7}, "spread_in_decades": 3.7}, {"celsius": 250, "log10_per_second": {"r²SCAN+rVV10": -12.2, "CCSD(T) on a cluster": -14.5, "HSE06-D3(BJ)": -12.8, "rev-vdW-DF2": -11.5, "RPBE": null, "ωB97M-V": -12.1}, "spread_in_decades": 3.0}, {"celsius": 350, "log10_per_second": {"r²SCAN+rVV10": -8.3, "CCSD(T) on a cluster": -10.3, "HSE06-D3(BJ)": -8.8, "rev-vdW-DF2": -7.8, "RPBE": null, "ωB97M-V": -8.2}, "spread_in_decades": 2.5}]}, {"of": "Backwards from the path's end over the saddle. The molecule can desorb instead, so this doesn't rank gases by how readily they react.", "rates": [{"celsius": 150, "log10_per_second": {"r²SCAN+rVV10": -21.0, "CCSD(T) on a cluster": -23.4, "HSE06-D3(BJ)": -21.8, "rev-vdW-DF2": -20.6, "RPBE": null, "ωB97M-V": -21.1}, "spread_in_decades": 2.8}, {"celsius": 250, "log10_per_second": {"r²SCAN+rVV10": -14.7, "CCSD(T) on a cluster": -16.6, "HSE06-D3(BJ)": -15.3, "rev-vdW-DF2": -14.4, "RPBE": null, "ωB97M-V": -14.8}, "spread_in_decades": 2.2}, {"celsius": 350, "log10_per_second": {"r²SCAN+rVV10": -10.4, "CCSD(T) on a cluster": -12.0, "HSE06-D3(BJ)": -10.9, "rev-vdW-DF2": -10.1, "RPBE": null, "ωB97M-V": -10.5}, "spread_in_decades": 1.9}]}]}, "states": {"about": "All of these are r²SCAN+rVV10's, unless a key names another method. An atom's number is its place in the cell, and a bonded neighbour is any atom within about 1.3 times the sum of the covalent radii, which at a saddle can be a mere contact. Energies count from the surface before the step, with any arriving gas far away. An imaginary wavenumber is from DFT's curvature along a direction that the optimiser's model gave, so its size is a lower limit. Stiff vibrations are the harmonic ones above 1300 cm⁻¹, of the atoms around the reacting bonds alone. A slab's gap and edges are those of the whole thin slab at its k-points, surface states and underside included, so they aren't the material's own. Where a molecule has no bound empty level, its LUMO is a state of its box. The dipole is the whole cell's, and is positive where its positive end is on top.", "in_order": [{"state": "the surface before the step", "is": "a minimum", "lengths_Å": {"F102–Si82": 1.57}, "bonded_neighbours_Å": {"Si82": "F102 1.57, O86 1.61, O80 1.61, O58 1.62", "F102": "Si82 1.57"}, "bader_charges_e": {"Si82": 3.37, "F102": -0.86}, "gap_eV": {"r²SCAN+rVV10": 7.07, "HSE06-D3(BJ)": 8.23}, "band_edges_from_the_vacuum_eV": {"r²SCAN+rVV10": {"highest_filled": -9.39, "lowest_empty": -2.32}, "HSE06-D3(BJ)": {"highest_filled": -10.29, "lowest_empty": -2.06}}, "dipole_e_Å": -1.07}, {"state": "the arriving gas", "is": "a molecule of SiC₄H₁₂", "lengths_Å": {"Si105–C106": 1.87}, "stiff_vibrations_per_cm": [1454, 1456, 3019, 3096, 3097], "bonded_neighbours_Å": {"Si105": "C114 1.87, C118 1.87, C106 1.87, C110 1.87", "C106": "H107 1.09, H109 1.09, H108 1.09, Si105 1.87"}, "bader_charges_e": {"Si105": 2.94, "C106": -0.72}, "homo_lumo_gap_eV": {"r²SCAN+rVV10": 7.08, "HSE06-D3(BJ)": 7.36}}, {"state": "the adsorbed complex", "is": "a minimum off the path, the lowest that was found with the gas whole, which may lie at another site", "energy_eV": -0.35, "lengths_Å": {"Si105–C106": 1.87, "H116–F99": 2.58, "H116–Si75": 3.13}, "stiff_vibrations_per_cm": [1454, 1455, 3015, 3096, 3098], "bonded_neighbours_Å": {"Si75": "F99 1.57, O72 1.61, O66 1.61, O51 1.61", "F99": "Si75 1.57", "Si105": "C110 1.87, C106 1.87, C118 1.88, C114 1.88", "C106": "H107 1.09, H108 1.09, H109 1.09, Si105 1.87", "H116": "C114 1.09"}, "bader_charges_e": {"Si75": 3.37, "F99": -0.87, "Si105": 2.94, "C106": -0.73, "H116": -0.01, "sum over the atoms from the gas": 0.03}, "gap_eV": {"r²SCAN+rVV10": 5.12, "HSE06-D3(BJ)": 6.03}, "dipole_e_Å": -0.99}, {"state": "the path's start", "is": "a minimum", "energy_eV": -0.23, "lengths_Å": {"C106–Si82": 4.81, "Si105–F102": 4.06, "Si105–C106": 1.88, "F102–Si82": 1.57}}, {"state": "the saddle", "is": "a saddle", "energy_eV": 2.17, "lengths_Å": {"C106–Si82": 1.98, "Si105–F102": 2.19, "Si105–C106": 2.23, "F102–Si82": 1.75}, "angles_deg": {"Si105–C106–Si82": 90, "F102–Si82–C106": 82, "C106–Si105–F102": 67, "Si82–F102–Si105": 97}, "imaginary_wavenumber_per_cm": 181, "stiff_vibrations_per_cm": [1305, 1427, 1441, 2972, 2983, 3206], "bonded_neighbours_Å": {"Si82": "O86 1.64, O80 1.64, O58 1.72, F102 1.75, C106 1.98", "F102": "Si82 1.75, Si105 2.19", "Si105": "C114 1.85, C110 1.86, C118 1.87, C106 2.23, F102 2.19", "C106": "H107 1.08, H108 1.10, H109 1.10, Si82 1.98, Si105 2.23"}, "bader_charges_e": {"Si82": 3.31, "F102": -0.88, "Si105": 2.9, "C106": -0.89}, "gap_eV": {"r²SCAN+rVV10": 6.18, "HSE06-D3(BJ)": 7.08}, "dipole_e_Å": -0.18}, {"state": "the path's end", "is": "a minimum", "energy_eV": -0.63, "lengths_Å": {"C106–Si82": 1.83, "Si105–F102": 1.62, "Si105–C106": 4.26, "F102–Si82": 3.58}, "stiff_vibrations_per_cm": [1440, 1451, 3032, 3118, 3122], "bonded_neighbours_Å": {"Si82": "O86 1.62, O80 1.63, O58 1.64, C106 1.83", "F102": "Si105 1.62", "Si105": "F102 1.62, C114 1.85, C110 1.86, C118 1.86", "C106": "H108 1.09, H107 1.09, H109 1.09, Si82 1.83"}, "bader_charges_e": {"Si82": 3.26, "F102": -0.89, "Si105": 3.06, "C106": -0.81}, "gap_eV": {"r²SCAN+rVV10": 5.76, "HSE06-D3(BJ)": 6.7}, "dipole_e_Å": -0.48}, {"state": "the surface after the step", "is": "a minimum", "lengths_Å": {"C106–Si82": 1.83}, "stiff_vibrations_per_cm": [1442, 1447, 3037, 3117, 3119], "bonded_neighbours_Å": {"Si82": "O86 1.63, O80 1.63, O58 1.64, C106 1.83", "C106": "H108 1.09, H109 1.09, H107 1.09, Si82 1.83"}, "bader_charges_e": {"Si82": 3.26, "C106": -0.81}, "gap_eV": {"r²SCAN+rVV10": 6.92, "HSE06-D3(BJ)": 7.95}, "band_edges_from_the_vacuum_eV": {"r²SCAN+rVV10": {"highest_filled": -8.91, "lowest_empty": -1.99}, "HSE06-D3(BJ)": {"highest_filled": -9.68, "lowest_empty": -1.74}}, "dipole_e_Å": -0.76}, {"state": "the leaving gas", "is": "a molecule of SiC₃H₉F", "lengths_Å": {"Si105–F102": 1.61}, "bonded_neighbours_Å": {"F102": "Si105 1.61", "Si105": "F102 1.61, C118 1.86, C114 1.86, C110 1.86"}, "bader_charges_e": {"F102": -0.88, "Si105": 3.06}, "homo_lumo_gap_eV": {"r²SCAN+rVV10": 7.31, "HSE06-D3(BJ)": 7.63}}]}, "structures": {"about": "Positions in Å of the reacting groups and the atoms that hold them, with the vacuum along +z. The minima and saddles are r²SCAN+rVV10's. The slab is periodic in its plane, so two bonded atoms may be printed a cell apart.", "the path's start": "O58 3.66 1.52 11.73; O80 2.18 3.57 12.38; Si82 3.49 2.73 12.79; O86 4.79 3.67 12.83; F102 3.28 2.14 14.23; Si105 2.90 -0.69 17.12; C106 1.45 -0.16 16.06; H107 1.62 -0.39 15.01; H108 0.53 -0.66 16.37; H109 1.28 0.92 16.13; C110 2.56 -0.19 18.90; H111 2.41 0.89 18.99; H112 1.67 -0.68 19.29; H113 3.40 -0.46 19.55; C114 4.47 0.15 16.54; H115 5.32 -0.16 17.14; H116 4.69 -0.09 15.50; H117 4.39 1.24 16.62; C118 3.11 -2.55 17.03; H119 3.30 -2.87 16.01; H120 3.94 -2.88 17.65; H121 2.21 -3.06 17.39", "the saddle": "O58 3.69 1.61 11.82; O80 2.21 3.53 12.41; Si82 3.52 2.79 13.06; O86 4.96 3.52 12.79; F102 3.34 3.76 14.51; Si105 4.30 2.37 15.90; C106 3.11 1.33 14.33; H107 3.57 0.35 14.21; H108 2.61 1.38 15.31; H109 2.17 1.30 13.76; C110 3.21 3.20 17.15; H111 3.28 4.29 17.05; H112 2.16 2.94 17.02; H113 3.50 2.91 18.15; C114 5.91 3.21 15.52; H115 6.49 3.15 16.45; H116 6.48 2.67 14.76; H117 5.81 4.24 15.21; C118 4.78 0.69 16.57; H119 5.38 0.11 15.86; H120 5.40 0.86 17.46; H121 3.93 0.08 16.87", "the path's end": "O58 3.63 1.47 11.75; O80 2.22 3.56 12.38; Si82 3.49 2.66 12.87; O86 4.83 3.57 12.81; F102 4.36 5.37 15.05; Si105 5.44 5.20 16.24; C106 3.21 1.99 14.54; H107 4.04 1.36 14.86; H108 3.10 2.81 15.26; H109 2.30 1.39 14.57; C110 4.50 5.35 17.83; H111 4.00 6.32 17.90; H112 3.73 4.58 17.91; H113 5.16 5.25 18.69; C114 6.71 6.54 16.05; H115 7.48 6.44 16.82; H116 7.22 6.47 15.09; H117 6.28 7.53 16.13; C118 6.22 3.52 16.06; H119 6.56 3.35 15.04; H120 7.09 3.44 16.71; H121 5.53 2.72 16.33"}, "run_times": ["search for a molecule's low forms with the learned potential OrbMol-v2, 2 runs (14 to 17 atoms): 22 to 34 s each on 8 vCPUs (AMD EPYC).", "search for the step's paths with the learned potential PET-MAD and D3(BJ) (121 atoms): 5,311 s on 16 vCPUs (AMD EPYC).", "r²SCAN+rVV10 relaxation, with the learned potential PET-MAD choosing the steps, 7 runs (104 to 121 atoms): 36 to 178 s each on 16 vCPUs (AMD EPYC, Intel Xeon).", "r²SCAN+rVV10 single point, with a search for lower electronic states, 13 runs (104 to 121 atoms): 45 to 172 s each on 16 vCPUs (AMD EPYC, Intel Xeon).", "r²SCAN+rVV10 relaxation of a molecule in the DFT code, with the learned potential PET-MAD choosing the steps, 3 runs (14 to 17 atoms): 24 to 50 s each on 8 vCPUs (AMD EPYC, Intel Xeon).", "r²SCAN+rVV10 single point of a molecule in the DFT code, with a search for lower electronic states, 9 runs (14 to 17 atoms): 28 to 100 s each on 8 vCPUs (AMD EPYC, Intel Xeon).", "r²SCAN+rVV10 search for saddles and their ends in the DFT code, with the learned potential PET-MAD choosing the steps (121 atoms): 1,536 s on 16 vCPUs (Intel Xeon).", "rev-vdW-DF2 single point of a molecule in the DFT code, with a search for lower electronic states, 4 runs (14 to 17 atoms): 20 to 82 s each on 8 vCPUs (AMD EPYC, Intel Xeon).", "RPBE single point of a molecule in the DFT code, with a search for lower electronic states, 4 runs (14 to 17 atoms): 11 to 24 s each on 8 vCPUs (AMD EPYC, Intel Xeon).", "HSE06-D3(BJ) single point of a molecule in the DFT code, with a search for lower electronic states, 3 runs (14 to 17 atoms): 30 to 38 s each on 8 vCPUs (AMD EPYC, Intel Xeon).", "ωB97M-V single point of a molecule in the DFT code, with a search for lower electronic states, 2 runs (14 to 17 atoms): 81 to 132 s each on 8 vCPUs (AMD EPYC, Intel Xeon).", "rev-vdW-DF2 single point, with a search for lower electronic states, 3 runs (104 to 107 atoms): 32 to 52 s each on 16 vCPUs (AMD EPYC).", "RPBE single point, with a search for lower electronic states, 3 runs (104 to 107 atoms): 19 to 46 s each on 16 vCPUs (AMD EPYC).", "HSE06-D3(BJ) single point, with a search for lower electronic states, 2 runs (104 to 107 atoms): 16 to 18 s each on one H200.", "ωB97M-V single point, with a search for lower electronic states, 2 runs (104 to 107 atoms): 29 to 31 s each on one H200.", "rev-vdW-DF2 single points on 4 structures in the DFT code, with a search for lower electronic states (121 atoms): 281 s on 16 vCPUs (Intel Xeon).", "RPBE single points on 4 structures in the DFT code, with a search for lower electronic states (121 atoms): 152 s on 16 vCPUs (AMD EPYC).", "HSE06-D3(BJ) single points on 4 structures in the DFT code, with a search for lower electronic states (121 atoms): 69 s on one H200.", "ωB97M-V single points on 4 structures in the DFT code, with a search for lower electronic states (121 atoms): 94 s on one H200.", "r²SCAN+rVV10 single points on 4 structures in the DFT code, with a search for lower electronic states (121 atoms): 517 s on 16 vCPUs (AMD EPYC).", "r²SCAN+rVV10 force constants by finite differences in the DFT code, 5 runs (104 to 121 atoms): 197 to 1,462 s each on 16 vCPUs (AMD EPYC, Intel Xeon).", "r²SCAN+rVV10 force constants by finite differences in the DFT code, 2 runs (14 to 17 atoms): 214 to 236 s each on 8 vCPUs (AMD EPYC, Intel Xeon).", "search for bound states with the learned potential PET-MAD and D3(BJ) (121 atoms): 276 s on 16 vCPUs (Intel Xeon).", "HSE06-D3(BJ) single point, with a search for lower electronic states (104 atoms): 127 s on 16 vCPUs (AMD EPYC).", "ωB97M-V single point, with a search for lower electronic states (104 atoms): 360 s on 16 vCPUs (AMD EPYC).", "search for low forms with the learned potential PET-MAD and D3(BJ) (107 atoms): 985 s on 16 vCPUs (Intel Xeon).", "r²SCAN+rVV10 relaxation of a molecule in the DFT code, with the learned potential OrbMol-v2 choosing the steps, 2 runs (14 to 17 atoms): 19 to 21 s each on 16 vCPUs (AMD EPYC).", "HSE06-D3(BJ) single point of a molecule in the DFT code, with a search for lower electronic states (17 atoms): 10 s on one H200.", "ωB97M-V single point of a molecule in the DFT code, with a search for lower electronic states, 2 runs (14 to 17 atoms): 18 s each on one H200.", "a run of the DFT code that needed more memory (14 atoms): 55 s on 8 vCPUs (AMD EPYC).", "single points of a molecule or a capped cluster in HSE06-D3(BJ), ωB97M-V, r²SCAN+rVV10, in a triple-zeta basis, in the DFT code, 7 runs (8 to 25 atoms): 5 to 27 s each on 8 vCPUs (AMD EPYC, Intel Xeon).", "CCSD(T) of a molecule or a capped cluster in a triple-zeta basis, with MP2 in a quadruple-zeta one, in the DFT code, 4 runs (8 to 17 atoms): 16 to 79 s each on 8 vCPUs (AMD EPYC, Intel Xeon).", "CCSD(T) of a molecule or a capped cluster in a triple-zeta basis, with MP2 in a quadruple-zeta one, in the DFT code, 3 runs (25 atoms): 59 to 95 s each on 32 vCPUs (AMD EPYC, Intel Xeon)."]}